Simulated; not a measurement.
{"formula": "Ir2In2Ga", "space_group": "Immm", "property": "plasma frequency and Fermi velocity", "method": {"name": "r²SCAN", "program": "The DFT code and BoltzTraP2 26.3.1", "known_error": "In our tests on 28 metals, its plasma frequencies missed the measured ones by 13% in the median and were mostly too high, most of all in the magnets Fe and FeSn, at 1.7 and 2.6 times the measured."}, "notes": ["BoltzTraP2 interpolated the bands from 2547 irreducible k-points. The sums over the Fermi surface are at 300 K, without spin–orbit coupling. The plasma frequency is Drude's, unscreened. All electrons are taken to have one mean free path λ, which isn't calculated. Correlations that make electrons heavier are left out."], "values": {"plasma_frequency_eV": 4.73, "rms_fermi_velocity_1e5_m_per_s": 6.46, "resistivity_times_mean_free_path_1e-16_ohm_m2": 15.2, "lowest_plasma_frequency_eV": 4.01, "highest_plasma_frequency_eV": 5.67, "resistivity_times_mean_free_path_along_best_axis_1e-16_ohm_m2": 10.9, "resistivity_times_mean_free_path_along_worst_axis_1e-16_ohm_m2": 20.2}, "structure": {"cell": {"a": 3.944, "b": 5.615, "c": 8.069}, "sites": [["Ir", "4g", 0, 0.2655, 0], ["In", "4i", 0, 0, 0.2985], ["Ga", "2b", 0, 0.5, 0.5]], "relaxed_in": "r²SCAN", "starting_structure": "a calculated one from the Alexandria database"}, "ground_state": {"method": "r²SCAN", "program": "dft", "energy_above_hull_meV_per_atom": 0, "magnetic_order": "none"}, "notes_on_the_results": {"notes": ["The plasma frequency is 5.67 eV along a, 4.35 along b and 4.01 along c, with a root mean square of 4.73. On their own k-mesh, these sums have 0.37 states per eV and atom at the Fermi level.", "The resistivity times λ is 10.9 × 10⁻¹⁶ Ω m² along a, 17.9 along b and 20.2 along c, with a harmonic mean of 15.2."]}, "run_times": {"this_property": ["r²SCAN single point with band energies, 5 runs (5 atoms, 576 k-points): from 14 s (bands at 152 k-points) to 27 s (bands at 320 k-points) on 4 vCPUs (AMD EPYC), summing to 1.7 min.", "r²SCAN single point with band energies, 2 runs (5 atoms, 576 k-points): 12 s (bands at 1,024 k-points) and 24 s (bands at 2,547 k-points) on 16 vCPUs (AMD EPYC).", "BoltzTraP2, band interpolation and Boltzmann transport, 4 runs (5 atoms, 3 bands): from 10 s (152 irreducible k-points) to 48 s (2,547 irreducible k-points) on 4 vCPUs (AMD EPYC), summing to 86 s.", "Together these used 22 vCPU-minutes."]}}